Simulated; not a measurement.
{"formula": "Ba8As5F", "space_group": "I-4", "property": "infrared spectrum", "method": {"name": "r²SCAN+rVV10, from the harmonic vibrations at Γ and the Born charges, with the response to a field in r²SCAN", "program": "dft", "known_error": "In our tests of r²SCAN on 200 measured infrared and Raman lines of 41 crystals, half of the frequencies were within 1.6% and nine in ten within 7%, soft ones worst, but no intensity was compared with a measurement."}, "notes": ["By symmetry, the optical modes are 9A, seen in Raman spectra alone; and 10B + 10E, seen in both Raman and infrared spectra.", "Only a few kinds of bond are examined in naming a mode's motion, so it may also stretch others.", "An imaginary frequency means that in r²SCAN+rVV10 the crystal would distort along that vibration.", "The lines are at their harmonic, transverse frequencies, and a negative one is imaginary. Stability away from Γ wasn't calculated. Intensities are areas, averaged over directions and for a mole of the formula as it's written. A relative one has the largest as 100, and is null where symmetry forbids the line. Brackets give the direction of the field that is absorbed. Only the main shares of the kinetic energy are given.", "The remaining notes are on the crystal's structure and ground state.", "The gap in r²SCAN+rVV10 is typically 20 to 30% too narrow, by our tests."], "caution": "Some of these results are doubtful; see the notes after them.", "structure": {"cell": {"a": 9.773, "c": 9.941}, "sites": [["Ba", "8g", 0.0672, 0.1889, 0.3039], ["Ba", "8g", 0.0714, 0.3142, 0.9306], ["As", "2a", 0, 0, 0], ["As", "8g", 0.1263, 0.2475, 0.621], ["F", "2c", 0, 0.5, 0.25]], "relaxed_in": "r²SCAN+rVV10", "starting_structure": "a calculated one from the Alexandria database"}, "values": {"infrared_active_lines": 20, "strongest_line_cm-1": null, "as_calculated_for_the_unstable_structure": {"strongest_line_cm-1": 105, "its_intensity_km_per_mol": 721, "total_intensity_km_per_mol": 4149, "highest_polar_longitudinal_frequency_cm-1": 181, "lines": [{"frequency_cm-1": -76, "symmetry": "E (⊥ c)", "relative_intensity": 81, "raman_active": true, "kinetic_energy": "F 62%, Ba 35%"}, {"frequency_cm-1": -49, "symmetry": "B (∥ c)", "relative_intensity": 31, "raman_active": true, "kinetic_energy": "F 68%, Ba 27%"}, {"frequency_cm-1": 43, "symmetry": "B (∥ c)", "relative_intensity": 2, "raman_active": true, "kinetic_energy": "Ba 93%"}, {"frequency_cm-1": 45, "symmetry": "E (⊥ c)", "relative_intensity": 0, "raman_active": true, "kinetic_energy": "Ba 86%"}, {"frequency_cm-1": 46, "symmetry": "A", "relative_intensity": null, "raman_active": true, "kinetic_energy": "Ba 90%"}, {"frequency_cm-1": 55, "symmetry": "E (⊥ c)", "relative_intensity": 3, "raman_active": true, "kinetic_energy": "Ba 85%"}, {"frequency_cm-1": 64, "symmetry": "B (∥ c)", "relative_intensity": 3, "raman_active": true, "kinetic_energy": "Ba 68%, As 30%"}, {"frequency_cm-1": 64, "symmetry": "A", "relative_intensity": null, "raman_active": true, "kinetic_energy": "Ba 97%"}, {"frequency_cm-1": 74, "symmetry": "B (∥ c)", "relative_intensity": 26, "raman_active": true, "kinetic_energy": "Ba 72%, As 27%"}, {"frequency_cm-1": 78, "symmetry": "E (⊥ c)", "relative_intensity": 26, "raman_active": true, "kinetic_energy": "Ba 76%, As 23%"}, {"frequency_cm-1": 80, "symmetry": "A", "relative_intensity": null, "raman_active": true, "kinetic_energy": "Ba 91%"}, {"frequency_cm-1": 82, "symmetry": "A", "relative_intensity": null, "raman_active": true, "kinetic_energy": "As 61%, Ba 39%", "motion": "stretches Ba–As"}, {"frequency_cm-1": 89, "symmetry": "E (⊥ c)", "relative_intensity": 35, "raman_active": true, "kinetic_energy": "Ba 78%"}, {"frequency_cm-1": 97, "symmetry": "B (∥ c)", "relative_intensity": 35, "raman_active": true, "kinetic_energy": "Ba 58%, As 42%", "motion": "stretches Ba–As"}, {"frequency_cm-1": 98, "symmetry": "A", "relative_intensity": null, "raman_active": true, "kinetic_energy": "Ba 83%, As 17%"}, {"frequency_cm-1": 99, "symmetry": "A", "relative_intensity": null, "raman_active": true, "kinetic_energy": "Ba 69%, As 31%"}, {"frequency_cm-1": 99, "symmetry": "B (∥ c)", "relative_intensity": 3, "raman_active": true, "kinetic_energy": "As 96%", "motion": "stretches Ba–As"}, {"frequency_cm-1": 105, "symmetry": "E (⊥ c)", "relative_intensity": 100, "raman_active": true, "kinetic_energy": "As 50%, Ba 41%", "motion": "stretches Ba–As"}, {"frequency_cm-1": 109, "symmetry": "B (∥ c)", "relative_intensity": 19, "raman_active": true, "kinetic_energy": "Ba 85%"}, {"frequency_cm-1": 116, "symmetry": "A", "relative_intensity": null, "raman_active": true, "kinetic_energy": "Ba 100%"}, {"frequency_cm-1": 116, "symmetry": "E (⊥ c)", "relative_intensity": 4, "raman_active": true, "kinetic_energy": "Ba 82%"}, {"frequency_cm-1": 121, "symmetry": "B (∥ c)", "relative_intensity": 27, "raman_active": true, "kinetic_energy": "Ba 84%"}, {"frequency_cm-1": 132, "symmetry": "E (⊥ c)", "relative_intensity": 67, "raman_active": true, "kinetic_energy": "As 77%, Ba 22%", "motion": "stretches Ba–As"}, {"frequency_cm-1": 133, "symmetry": "B (∥ c)", "relative_intensity": 24, "raman_active": true, "kinetic_energy": "As 77%, Ba 21%", "motion": "stretches Ba–As"}, {"frequency_cm-1": 136, "symmetry": "A", "relative_intensity": null, "raman_active": true, "kinetic_energy": "As 81%, Ba 19%", "motion": "stretches Ba–As"}, {"frequency_cm-1": 142, "symmetry": "E (⊥ c)", "relative_intensity": 28, "raman_active": true, "kinetic_energy": "As 86%", "motion": "stretches Ba–As"}, {"frequency_cm-1": 146, "symmetry": "A", "relative_intensity": null, "raman_active": true, "kinetic_energy": "As 88%", "motion": "stretches Ba–As"}, {"frequency_cm-1": 149, "symmetry": "E (⊥ c)", "relative_intensity": 26, "raman_active": true, "kinetic_energy": "As 90%", "motion": "stretches Ba–As"}, {"frequency_cm-1": 150, "symmetry": "B (∥ c)", "relative_intensity": 35, "raman_active": true, "kinetic_energy": "As 78%, Ba 15%", "motion": "stretches Ba–As"}]}}, "ground_state": {"method": "r²SCAN+rVV10", "program": "dft", "energy_above_hull_meV_per_atom": 36, "magnetic_order": "none"}, "notes_on_the_results": {"notes": ["The second strongest line, at 76i cm⁻¹, is 81% as strong as the strongest, so a small error could make them change places. No line or strength counts as a value, since the structure is unstable.", "The Born charges, as means over directions and each element's atoms, are 2.46 for Ba, −3.54 for As and −2.00 for F. A line's dipole needn't follow from the mean Born charges, since their principal values run from 1.71 to 3.16 for Ba."]}, "run_times": {"this_property": ["r²SCAN+rVV10 finite-difference Γ-point phonons with their ground state (14 atoms, 4×4×4 k-mesh): 5.5 min on 16 vCPUs (Intel Xeon).", "r²SCAN DFPT permittivity and Born charges with their ground state (14 atoms, 4×4×4 k-mesh, further k-points of its own for the field's response): 68 s on 16 vCPUs (Intel Xeon).", "Together these used 1.8 vCPU-hours."]}}